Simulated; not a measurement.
{"fragment": "HCOO", "formula": "CHO2", "covered_by": "Br*, 7 in the cell, or 6.3 a nm²", "face": "Mo(321)", "about": "Part of a network of reactions for the thermal atomic layer deposition of Mo on itself. The slab was cut from the crystal at rev-vdW-DF2's lattice (a = 3.149 Å), and is 8.2 Å thick, with its lowest 45% of atoms held. It has narrow (110) terraces, between close-packed steps. In rev-vdW-DF2's tests of this slab with Cl, CO and an adatom, a finer k-mesh than the energies' moved an energy of adsorption by up to 0.02 eV (0.9%), a wider cell (where the site was the same) by 0.010 eV (0.5%), and more held layers by 0.007 eV (0.4%), where the percentages are of those energies' mean size.", "method": "Plane-wave PAW DFT in our DFT code. rev-vdW-DF2 made the structures and vibrations, from starts that learned potentials proposed, and r²SCAN+rVV10, optB88-vdW and RPBE are single points on those structures. optB88-vdW is close kin to rev-vdW-DF2, so their agreement shows little. RPBE has no dispersion, so it binds large fragments too weakly, to the slab and to each other. A star marks what is adsorbed. Energies are electronic, with no zero-point energy unless they say so. PET-MAD ran with D3 dispersion. The slab is Mo66, with its lowest 30 atoms held, in a cell of 1.11 nm² by 25 Å, with a dipole correction. Its k-mesh is 2×2 shifted for structures and 3×3 for energies, which are extrapolated from a Gaussian smearing of 0.2 eV. Each energy had a search for lower electronic states. rev-vdW-DF2's also tested for a magnet, and the other methods have spin only where it found one. In a bond or a structure the slab's atoms are marked (s) and the layer's (l), and z is from the slab's highest atom under the layer alone. Atoms count as bonded within 1.22 times the sum of their covalent radii plus 0.1 Å, and hollows of different stacking aren't told apart. Wavenumbers are with the slab held still, so by the reduced mass the stretch of a bond to one of its atoms is too low, by up to about half where that atom is much the lighter. The layer is held still too, so the stretch of a heavy atom's bond to one of its light atoms can be several times too low. The layer's copies are spectators, and whatever the equation names is added to them. Every structure has that same count, which stay whole on the slab but are arranged anew, and its energy is taken against the layer alone, as its own search arranged it, which needn't be the lowest way. What is added can squeeze the spectators into the rest of a small cell, which can cost more than on a wide face at this coverage. Only a metal atom that is added, bare or in a complex, may bond to spectators, and not if one of its ligands is their like. Any other bond to one counts as another species, and so as another step. Whether such a layer would form, or last at a process's temperature, isn't tested here.", "the_layer_alone_in_rev-vdW-DF2": {"copies_by_their_bonds": {"Br to 3 Mo": 4, "Br to 2 Mo": 3}}, "known_errors": ["Against 9 binding energies of H, O and small molecules on Ru, Rh and Ir, derived from measurements, the mean absolute error was 0.33 eV (29% of the mean size) in rev-vdW-DF2, 0.49 (43%) in r²SCAN+rVV10, 0.33 (29%) in optB88-vdW and 0.29 (25%) in RPBE. In rev-vdW-DF2, all of them were too strong. RPBE's error is mostly that of NH₃ and two alkanes, which it binds too weakly or not at all. In rev-vdW-DF2, 7 differences between them of over 0.2 eV (0.61 on average) were 25% off, and 100% had the right sign. So rev-vdW-DF2 missed our pass mark (0.2 eV and 25%, with differences under 50% off and 85% right in sign). Trends between faces are barely tested. No measured case had a halogen, a precursor or a large ligand, or was on Mo or a compound.", "That check is of clean faces. Among spectators only two values were checked, water's binding among O on Ru and CO's barrier to burning among O on Rh (with 0.44 of a layer, against the measured 0.5), and the mean absolute error was 0.18 eV (20% of the mean size) in rev-vdW-DF2, 0.33 (37%) in r²SCAN+rVV10, 0.18 (21%) in optB88-vdW and 0.27 (30%) in RPBE. These are too few for a pass.", "A lower arrangement may exist. A fragment that is no step's reactant has seldom had such a start.", "Of 161 random states and tops on covered faces, a search twice as long from another seed found one lower by over 0.1 eV for 29 (18%), by 1.12 eV at most, and only a higher one for 25. It found one for 1 of the 2 that had none.", "In 14 random cases with no spin in the narrower cells, VASP's r²SCAN+rVV10 gave the saddles' heights over their two ends within 0.008 eV of this program's on average (1.0% of their mean size), and 0.04 eV at worst."], "search": "The learned potential PET-MAD relaxed 68 starts, and then 32 changes to the lowest. Another learned potential relaxed the lowest again. DFT relaxed 4 of the proposed structures.", "reaction": "2 H2O(g) + CH4(g) → HCOO* + 3.5 H2(g)", "its_energy_eV": {"covered": {"rev-vdW-DF2": 0.67, "r²SCAN+rVV10": 0.77, "optB88-vdW": 0.51, "RPBE": 1.81, "range": "1.30 eV, 138% of their mean size (0.26 eV without RPBE)", "signs": "agree"}, "clean": {"rev-vdW-DF2": -0.43, "r²SCAN+rVV10": -0.39, "optB88-vdW": -0.59, "RPBE": 0.28}}, "rise_from_the_clean_face_eV": {"rev-vdW-DF2": 1.1, "r²SCAN+rVV10": 1.16, "optB88-vdW": 1.1, "RPBE": 1.53, "range": "0.43 eV, 35% of their mean size (0.06 eV without RPBE)", "signs": "agree"}, "in_rev-vdW-DF2": {"bonded": "O to 1 Mo (×2)", "bonded_on_the_clean_face": "O to 1 Mo (×2)", "bonds_to_the_slab_Å": {"O1–Mo(s)": [2.09], "O4–Mo(s)": [2.12]}, "own_bonds_Å": {"O1–C2": 1.27, "C2–H3": 1.1, "C2–O4": 1.26}, "bader_charge_e": -0.69, "bader_charges_e": {"O1": -1.18, "C2": 1.57, "H3": 0.09, "O4": -1.17}, "work_function_eV": {"the_layer_alone": 4.72, "with_it": 4.55}, "wavenumbers_cm-1": "95 125 150 286 330 338 727 960 1302 1325 1486 2983", "to_the_nearest_spectators_Å": ["O4–Br(l) 3.23", "C2–Br(l) 3.66", "O4–Br(l) 3.91"], "structure_Å": "O1 0.00 0.00 2.03; C2 -0.97 0.56 2.64; H3 -1.03 0.42 3.73; O4 -1.86 1.26 2.07; Mo(s) 0.36 -0.19 -0.02; Mo(s) -1.75 1.91 0.05; Br(l) 0.42 3.32 1.09; Br(l) -2.50 -2.32 1.00; Br(l) -5.62 2.13 1.44"}, "run_times": ["a search for a fragment's layers with the learned potential PET-MAD (80 atoms): 1,200 s on 16 vCPUs (AMD EPYC).", "anneals by molecular dynamics, and relaxations with a learned potential, and not DFT (73 atoms): 96 s on one shared H100.", "relaxations with a learned potential, and not DFT, 2 runs (73 to 77 atoms): 1 s each on one shared H100.", "rev-vdW-DF2 relaxation of a slab in our DFT code, 8 runs (73 to 77 atoms): 66 to 324 s each on 16 vCPUs (AMD EPYC, Intel Xeon).", "rev-vdW-DF2 single point on a slab in our DFT code, with a search for lower electronic states, 3 runs (73 to 77 atoms): 28 to 641 s each on 16 vCPUs (AMD EPYC, Intel Xeon).", "a search for a fragment's poses with the learned potential PET-MAD (70 atoms): 503 s on 16 vCPUs (AMD EPYC).", "a search for a fragment's poses among spectators with the learned potential PET-MAD (77 atoms): 248 s on 16 vCPUs (AMD EPYC).", "r²SCAN+rVV10 single point on a slab in our DFT code, with a search for lower electronic states, 2 runs (73 to 77 atoms): 133 to 178 s each on 16 vCPUs (AMD EPYC).", "optB88-vdW single point on a slab in our DFT code, with a search for lower electronic states, 2 runs (73 to 77 atoms): 57 to 58 s each on 16 vCPUs (AMD EPYC).", "RPBE single point on a slab in our DFT code, with a search for lower electronic states, 2 runs (73 to 77 atoms): 48 to 100 s each on 16 vCPUs (AMD EPYC, Intel Xeon).", "rev-vdW-DF2 force constants of an adsorbate by finite differences in our DFT code (77 atoms): 358 s on 16 vCPUs (AMD EPYC)."]}